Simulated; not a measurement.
{"formula": "ZnGeF6", "space_group": "Fm-3m", "property": "relaxed structure and formation energy", "method": {"name": "r²SCAN", "program": "dft", "known_error": "On oxides and halides in our tests, it missed measured formation enthalpies by 0.07 eV per atom and volumes by 1% on average. Its competing phases and elements may have used any of our builds. Put on one zero, their energies agreed within 0.13 meV per atom in nine of ten, but about one magnetic run in fifty ended in another state."}, "notes": ["A learned potential took the relaxation's first steps, and DFT finished it. No distortion of lower symmetry was looked for, except any that an order of spins or orbitals brings, so the crystal may be unstable against one.", "The hull is built from a list of measured and predicted phases of these elements, in the same method. Most of those were relaxed by a learned potential and then loosely by DFT, which in a few left the potential's cell as it was.", "The formation energy is relative to hcp Zn, diamond Ge and F₂ molecules.", "The gap of a halide in r²SCAN is typically 25 to 35% too narrow, by our tests."], "structure": {"cell": {"a": 7.608}, "sites": [["Zn", "4a", 0, 0, 0], ["Ge", "4b", 0.5, 0.5, 0.5], ["F", "24e", 0.2639, 0, 0]], "relaxed_in": "r²SCAN", "before_relaxation": {"source": "a calculated one from the Open Quantum Materials Database", "space_group": "Fm-3m", "cell": {"a": 7.545}, "sites": [["Zn", "4a", 0, 0, 0], ["Ge", "4b", 0.5, 0.5, 0.5], ["F", "24e", 0.2618, 0, 0]]}}, "values": {"formation_energy_eV_per_atom": -2.625, "energy_above_hull_meV_per_atom": 28, "cohesive_energy_eV_per_atom": 3.95, "band_gap_eV": 5.18, "gap_is_direct": true, "least_direct_gap_eV": 5.18, "density_g_per_cm3": 3.8, "volume_Å3_per_atom": 13.76, "magnetic_order": "none", "dimensions_of_bonding": 3, "is_polar": false, "nearest_neighbours_Å": {"Ge–F": 1.8, "Zn–F": 2.01}, "neighbours": {"Zn": "6 F at 2.01 Å [ZnF₆ octahedron]", "Ge": "6 F at 1.80 Å [GeF₆ octahedron]", "F": "1 Ge at 1.80 Å and 1 Zn at 2.01 Å (Ge–F–Zn 180°)"}, "shortest_distances_of_other_pairs_Å": {"Zn–Ge": 3.8}, "lowest_mixture_of_other_formulas": [{"formula": "GeF4", "space_group": "Cmce", "share_of_atoms": 0.625, "formation_energy_eV_per_atom": -2.532, "structure_is_from": "our own calculations"}, {"formula": "ZnF2", "space_group": "P4_2/mnm", "share_of_atoms": 0.375, "formation_energy_eV_per_atom": -2.591, "structure_is_from": "the Materials Project"}], "energy_above_that_mixture_meV_per_atom": -71}, "notes_on_the_results": {"notes": ["Through its 6 F, Zn shares corners with 6 Ge. Through its 6 F, Ge shares corners with 6 Zn.", "The crystal lies 28 meV per atom above another structure of this formula, one built by analogy with a form of ZnSnF₆, in space group R-3. That structure has a formation energy of −2.653 eV per atom and 11.8 Å³ per atom, and is listed with 8 atoms in its primitive cell. On its own mesh of k-points, that structure's gap is 5.5 eV in r²SCAN.", "The GeF₄ in the mixture lies 4 meV per atom below a measured form, which is in space group I-43m (COD 1530188).", "No moments survive from a start with parallel spins.", "The band gap is direct, at Γ."]}, "run_times": {"relaxation_and_ground_state": ["The learned potential PET-MAD, first guess at the structure, which DFT may not use (8 atoms): 12 s on 4 vCPUs (AMD EPYC).", "r²SCAN single point, 2 runs (8 atoms): 6 s (5×5×5 k-mesh, spin-polarised) and 6 s (7×7×7 k-mesh) on 4 vCPUs (AMD EPYC).", "r²SCAN relaxation (8 atoms, 5×5×5 k-mesh, 4 steps): 6 s on 4 vCPUs (AMD EPYC).", "r²SCAN single point with band energies, 2 runs (8 atoms, 5×5×5 k-mesh): 5 s (bands at 2 k-points) and 6 s (bands at 29 k-points) on 4 vCPUs (AMD EPYC).", "Together these used 2.7 vCPU-minutes."]}}